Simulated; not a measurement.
{"formula": "Ba3P3N7", "space_group": "P2/c", "property": "Seebeck coefficient against doping and temperature", "of": {"carriers": "electrons"}, "method": {"name": "Boltzmann equation at a constant relaxation time, on HSE06's bands with spin–orbit coupling, as our own script fitted them to its levels and r²SCAN's", "program": "The DFT code and BoltzTraP2 26.3.1", "known_error": "In our only tests with gaps over 1 eV in r²SCAN, on three oxides and TiCoSb, whose gaps reach 2.2 eV, it fell short of all 14 measured coefficients, typically by a third."}, "notes": ["BoltzTraP2 interpolated the bands from 234 k-points that symmetry leaves distinct, and misses further points near the edges by about 2 meV.", "Each mass is that of one parabolic band with as many electrons and the same conductivity or Seebeck coefficient.", "The values without an axis are for grains of all orientations side by side. In so low a symmetry the axes are the conductivity's principal ones, which are found anew at each doping and temperature.", "While one sign of carrier conducts, the coefficient depends on how the relaxation time changes with energy, and not on its length. The second set of values has scattering in proportion to the density of states, which in doped crystals missed measurements by more, nearly always falling short, and sometimes had the wrong sign.", "The highest power factor is sought among the dopings of 10¹⁷ to 10²¹ per cm³ that give the coefficient the carriers' own sign, and leave the Fermi level within 0.5 eV of the gap.", "Doping only moves the Fermi level in the static crystal's bands, which is crude at 10²¹ per cm³. Phonon drag and polarons are left out, and whether the crystal can be so doped or so heated isn't calculated.", "The remaining notes are on the crystal's structure and ground state.", "The gap in r²SCAN is typically 20 to 30% too narrow, by our tests."], "structure": {"cell": {"a": 7.162, "b": 7.83, "c": 7.214, "beta": 104.29}, "sites": [["Ba", "2e", 0, 0.0386, 0.25], ["Ba", "4g", 0.2387, 0.394, 0.9589], ["P", "2f", 0.5, 0.1202, 0.25], ["P", "4g", 0.3332, 0.2017, 0.577], ["N", "2f", 0.5, 0.7082, 0.25], ["N", "4g", 0.1244, 0.2772, 0.5696], ["N", "4g", 0.3342, 0.0075, 0.1059], ["N", "4g", 0.3899, 0.2509, 0.3693]], "relaxed_in": "r²SCAN", "starting_structure": "a guess, made by putting other elements into another crystal's structure, and relaxing or resizing it with learned potentials"}, "values": {"net_doping_per_cm3": [1e+18, 1e+19, 1e+20, 1e+21], "seebeck_coefficient_microvolt_per_K": {"300 K": [-656, -458, -262, -84], "600 K": [-721, -523, -325, -130], "900 K": [-751, -553, -354, -155]}, "seebeck_coefficient_with_scattering_by_density_of_states_microvolt_per_K": {"300 K": [-621, -423, -231, -75], "600 K": [-708, -509, -313, -131], "900 K": [-749, -550, -353, -160]}, "seebeck_coefficient_by_axis_microvolt_per_K": {"best conducting": {"300 K": [-658, -460, -264, -86], "600 K": [-721, -523, -325, -127], "900 K": [-748, -550, -351, -150]}, "second": {"300 K": [-666, -468, -270, -76], "600 K": [-716, -518, -319, -118], "900 K": [-739, -541, -342, -138]}, "third": {"300 K": [-637, -439, -245, -94], "600 K": [-729, -531, -334, -153], "900 K": [-773, -575, -377, -183]}}, "conductivity_over_relaxation_time_1e18_per_ohm_m_s": {"300 K": [0.011, 0.11, 1.1, 9.7], "600 K": [0.0098, 0.098, 0.97, 8.9], "900 K": [0.0088, 0.088, 0.88, 8.1]}, "conductivity_over_relaxation_time_by_axis_1e18_per_ohm_m_s": {"best conducting": {"300 K": [0.016, 0.16, 1.6, 14], "600 K": [0.014, 0.14, 1.4, 13], "900 K": [0.013, 0.13, 1.2, 11]}, "second": {"300 K": [0.01, 0.1, 1.0, 9.3], "600 K": [0.0091, 0.09, 0.9, 8.0], "900 K": [0.0078, 0.078, 0.77, 6.9]}, "third": {"300 K": [0.0077, 0.077, 0.73, 5.6], "600 K": [0.0063, 0.063, 0.63, 5.9], "900 K": [0.0061, 0.061, 0.61, 6.0]}}, "fermi_level_above_the_conduction_band_bottom_eV": {"300 K": [-0.14, -0.08, -0.02, 0.09], "600 K": [-0.33, -0.21, -0.08, 0.07], "900 K": [-0.53, -0.35, -0.17, 0.04]}, "conductivity_mass_in_electron_masses": {"300 K": [2.5, 2.5, 2.5, 2.9], "600 K": [2.9, 2.9, 2.9, 3.2], "900 K": [3.2, 3.2, 3.2, 3.5]}, "seebeck_mass_in_electron_masses": {"300 K": [3.5, 3.5, 3.5, 3.0], "600 K": [2.9, 2.9, 2.9, 2.5], "900 K": [2.5, 2.5, 2.4, 2.1]}, "highest_power_factor_over_relaxation_time_1e10_W_per_m_K2_s": {"300 K": 9.6, "600 K": 17, "900 K": 20}, "doping_at_that_power_factor_per_cm3": {"300 K": 3e+20, "600 K": 6e+20, "900 K": 7e+20}, "seebeck_coefficient_at_that_power_factor_microvolt_per_K": {"300 K": -165, "600 K": -178, "900 K": -185}, "gap_of_these_bands_eV": 3.92}, "ground_state": {"method": "r²SCAN", "program": "dft", "energy_above_hull_meV_per_atom": 0, "magnetic_order": "none"}, "notes_on_the_results": {"notes": ["The bands are r²SCAN's, corrected by a fit to HSE06's own levels at 36 k-points. Near the edges the fit misses a point that is left out of it by about 2 meV, on average.", "The bands have a gap of 3.92 eV, against a gap of 3.13 eV in r²SCAN with spin–orbit coupling.", "Within 0.3 eV of their bottom, the conduction bands have minima at the zone-boundary point k = (0.5, 0.5, 0) (one valley) and at the zone-boundary point k = (0, 0.5, 0) (one valley). Here k is in the reciprocal axes of the conventional cell. Valleys with a barrier of under 15 meV between them count as one."]}, "run_times": {"this_property": ["r²SCAN+SOC single point with band energies, 7 runs (26 atoms, 30 k-points): from 15 s (bands at 6 k-points) to 72 s (bands at 69 k-points) on 16 vCPUs (AMD EPYC), summing to 5.0 min.", "Gaussian-process model of a hybrid's correction to the bands, 3 runs: 2 to 3 s each on 4 vCPUs, summing to 7 s.", "HSE06+SOC single point with band energies, 3 runs (26 atoms, 12 k-points, light settings): from 58 s (bands at 9 k-points) to 91 s (bands at 12 k-points) on 32 vCPUs (AMD EPYC), summing to 3.5 min.", "BoltzTraP2, band interpolation and Boltzmann transport (26 atoms, 14 bands, 234 irreducible k-points): 6 s on 4 vCPUs (AMD EPYC).", "BoltzTraP2, band interpolation and search for valleys (26 atoms, 14 bands, 234 irreducible k-points): 3 s on 4 vCPUs (AMD EPYC).", "Together these used 3.2 vCPU-hours."]}}